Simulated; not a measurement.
{"formula": "Cs2Cu3CrF12", "space_group": "R-3m", "property": "orbital make-up of the electronic states", "method": {"name": "r²SCAN+U (U = 3 eV on Cu and 1 eV on Cr), with Löwdin's projections of the states", "program": "our DFT code", "known_error": "In our tests on eleven compounds of Cr to Ni, VASP's U, which acts on other orbitals than our DFT code's, gave the d states 1 to 9 points more of the valence edge, in one made the lowest empty state another band's, and moved the d states' centre up by up to 0.4 eV and the anion's p down by up to 0.6 in the five where those were compared, while another choice of orbitals often changes a share by 10 to 60% of itself."}, "notes": ["Our DFT code projects the states on free atoms' orbitals, made orthogonal by Löwdin's method, and our own script averages over energy, so counts and shares are approximate.", "A shell's centre is the mean energy of the middle 80% of its filled states, over all its element's atoms, and its marks are the means around their 10% and 90% points. Its count includes its share of the bonds, so a formally empty shell has one too.", "What a shell has below the lowest energy that is counted, as in the 2s bands of N, O and F, is left out, so its count can be short.", "Energies are from the valence-band top, and states are counted down to −12 eV, or −17 for Cs 5p. A shell may have gaps between its marks, so its centre is a mean and needn't be a level. Weight in a distant band can pull a mark far out, and the centre too.", "The U lowers the filled states of the shell that it acts on and raises the empty ones, so these figures depend on its size.", "The shares of the highest filled and the lowest empty state are means over any states that are degenerate with them. Those within 0.3 eV can differ, since a flatter band nearby can outweigh that state.", "The rest of the states lies in shells that aren't named, such as most elements' outer s, or in no orbital, as between the atoms. Most metals' empty p shells aren't projected on, so their neighbours' counts and shares take in part of that weight.", "The empty d shell of Cs isn't projected on, so the other atoms' shares take in part of that weight.", "These states are calculated without spin–orbit coupling, which would split Cs 5p.", "The remaining notes are on the crystal's structure and ground state.", "In our tests on five chlorides and bromides, the gap in r²SCAN with a U was up to 1.5 eV too narrow. We have tested no fluoride, whose gap may be several eV too narrow.", "r²SCAN+U can choose the wrong magnetic order, or give one to a crystal that really has none."], "caution": "The crystal's structure or ground state is in some doubt; see the notes after the results.", "values": {"filled_shells": {"Cs 5p": {"electrons_per_atom": 6.0, "centre_eV": -5.66, "lower_mark_eV": -5.9, "upper_mark_eV": -4.6}, "Cu 3d": {"electrons_per_atom": 9.1, "centre_eV": -2.59, "lower_mark_eV": -5.1, "upper_mark_eV": -0.7}, "Cr 3d": {"electrons_per_atom": 3.7, "centre_eV": -3.25, "lower_mark_eV": -5.2, "upper_mark_eV": -0.1}, "F 2p": {"electrons_per_atom": 5.7, "centre_eV": -2.99, "lower_mark_eV": -5.1, "upper_mark_eV": -1.2}}, "shares_within_0.3_eV_of_the_valence_band_top_percent": {"F 2p": 38, "Cu 3d": 33, "Cr 3d": 24, "the rest": 4}, "shares_within_0.3_eV_of_the_conduction_band_bottom_percent": {"Cr 3d": 67, "F 2p": 26, "Cu 3d": 3, "the rest": 5}, "shares_of_the_highest_filled_state_percent": {"F 2p": 38, "Cr 3d": 32, "Cu 3d": 26, "the rest": 4}, "shares_of_the_lowest_empty_state_percent": {"Cr 3d": 71, "F 2p": 24, "the rest": 5}, "other_spins_edge_below_the_valence_band_top_eV": 0.12, "other_spins_edge_above_the_conduction_band_bottom_eV": 1.65, "top_and_bottom_have_opposite_spins": false}, "structure": {"cell": {"a": 7.053, "c": 19.555}, "sites": [["Cs", "6c", 0, 0, 0.3849], ["Cu", "9d", 0.5, 0, 0.5], ["Cr", "3a", 0, 0, 0], ["F", "18h", 0.1235, 0.8765, 0.9469], ["F", "18h", 0.1305, 0.8695, 0.1889]], "relaxed_in": "r²SCAN+U (U = 3 eV on Cu and 1 eV on Cr)", "starting_structure": "a guess, made by putting other elements into another crystal's structure, and relaxing or resizing it with learned potentials"}, "ground_state": {"method": "r²SCAN+U", "program": "our DFT code", "energy_above_hull_meV_per_atom": 0, "magnetic_order": "ferrimagnetic"}, "notes_on_the_results": {"notes": ["The highest energy at which Cs 5p holds most of the states is −5.51 eV, with no empty range between that and the next filled states.", "The remaining notes are on the crystal's structure and ground state.", "In its magnetic order, a distortion strains the crystal by up to 0.2% and shifts atoms by up to 0.01 Å, which is averaged out in the structure that is given.", "The electrons with a U may settle in several states, and this is the lowest that a search found in this cell."]}, "run_times": {"this_property": ["Our DFT code, r²SCAN+U single point with density of states (18 atoms, 5×5×5 k-mesh, 10×10×10 k-mesh for the density of states, spin-polarised): 3.2 min on 16 vCPUs (Intel Xeon)."]}}